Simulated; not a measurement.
{"step": "BH2N(C(CH3)(NCH3))(CH3)* → BHN(C(CH3)(NCH3))(CH3)* + H*", "face": "Ni(111)", "about": "Part of a network of reactions for the thermal atomic layer deposition of Ni on itself. The slab was cut from the crystal at rev-vdW-DF2's lattice (a = 3.497 Å), and is 6.1 Å thick, with its lowest 50% of atoms held. It's a magnet in rev-vdW-DF2, with up to 0.7 μB on an atom, and the learned potentials that proposed its structures take no spin. In rev-vdW-DF2's tests of this slab with Cl, CO and an adatom, a finer k-mesh than the energies' moved an energy of adsorption by up to 0.01 eV (0.8%), a wider cell (where the site was the same) by 0.007 eV (0.4%), and more held layers by 0.01 eV (0.6%), where the percentages are of those energies' mean size. r²SCAN+rVV10 makes the clean slab a stronger magnet than rev-vdW-DF2 does (0.81 μB an atom against 0.65), and can stand apart on it: counted from CH₄ and H₂, it puts a C atom 0.48 eV higher, against at most 0.13 on the pure metals without spin.", "method": "Plane-wave PAW DFT in our DFT code. rev-vdW-DF2 made the structures and vibrations, from starts that learned potentials proposed, and r²SCAN+rVV10, optB88-vdW and RPBE are single points on those structures. optB88-vdW is close kin to rev-vdW-DF2, so their agreement shows little, and RPBE has no dispersion, so it binds large fragments too weakly. A star marks what is adsorbed. Each fragment is alone in its cell on a clean face, where a film that grows is crowded and rough. Energies are electronic, with no zero-point energy unless they say so. The slab is Ni64, with its lowest 32 atoms held, in a cell of 0.85 nm² by 25 Å, with a dipole correction. Its k-mesh is 2×2 shifted for structures and 3×3 shifted for energies, which are extrapolated from a Gaussian smearing of 0.2 eV. Each energy had a search for lower electronic states. rev-vdW-DF2's also tested for a magnet, and the other methods have spin only where it found one. Wavenumbers are with the slab held still, so by the reduced mass the stretch of a bond to one of its atoms is too low, by up to about half where that atom is much the lighter. Reactants and products are each at their lowest found, and apart, from runs that aren't among those timed here. Free molecules and solids were relaxed in rev-vdW-DF2 too, in cells and meshes of their own, and each method has one cutoff for them and the slab. Atoms count as bonded within 1.22 times the sum of their covalent radii plus 0.1 Å, and hollows of different stacking aren't told apart.", "search": "The learned potential PET-MAD began 18 scans and 40 guesses with the bonds half made, and refined the lowest, which it also tried at 24 other places. Another learned potential climbed from 32 copies of the lowest tops. DFT tried 4 of the lowest paths, and a lower one may exist. Moves between sites and conformers are taken to be faster than the step. One calculator jumped between all these structures, which is the likely cause of any warning on its trajectory's energy.", "known_errors": ["Against 15 barriers of small molecules on Ru, Rh, Ir and NiAl, derived from measurements (three are those of functionals that match molecular beams, one of them RPBE), the mean absolute error was 0.41 eV (46% of the mean size) in rev-vdW-DF2, 0.50 (55%) in r²SCAN+rVV10, 0.35 (39%) in optB88-vdW and 0.16 (18%) in RPBE. On average rev-vdW-DF2 put the 7 from the gas 0.56 eV (77%) too low, the 5 splittings on the surface 0.29 eV (31%) too low and the 3 recombinations 0.28 eV (22%) too high. In rev-vdW-DF2, 29 differences between them of over 0.2 eV (0.87 on average) were 58% off, and 86% had the right sign. So rev-vdW-DF2 missed our pass mark (0.2 eV and 25%, with differences under 50% off and 85% right in sign). RPBE met it. Trends between faces are barely tested. No measured case had a halogen, a precursor or a large ligand, or was on Mo or a silicide.", "A random 162 steps were searched again on PET-MAD alone, about three times as hard and from another seed. In rev-vdW-DF2 its top was over 0.1 eV lower (about 14% of a typical barrier) in 24, and that much higher in 11. Only 10 of the lower ones were converged saddles that lead to the products, and those were at most 0.5 eV lower.", "As a test of the program alone, VASP made r²SCAN+rVV10 single points on the same structures for 1099 steps of smaller fragments without spin. Its barriers differed from our DFT code's by a mean 0.004 eV (0.6% of their mean size), and by at most 0.03."], "outcome": "The top is a saddle that was converged on DFT's forces, with a negative curvature along its mode. DFT relaxations from its two sides gave the structures before and after it. Those could stop at 0.05 eV/Å, so either may be a shelf and no true minimum.", "top_above_the_reactants_eV": {"rev-vdW-DF2": 0.21, "r²SCAN+rVV10": 0.37, "optB88-vdW": 0.24, "RPBE": 0.0, "range": "0.37 eV, 180% of their mean size (0.16 eV without RPBE)"}, "top_above_the_free_molecule_eV": {"rev-vdW-DF2": -2.12, "r²SCAN+rVV10": -2.47, "optB88-vdW": -2.06, "RPBE": -0.51, "range": "1.96 eV, 109% of their mean size (0.41 eV without RPBE)", "signs": "agree"}, "reaction_energy_eV": {"rev-vdW-DF2": -0.15, "r²SCAN+rVV10": 0.07, "optB88-vdW": -0.12, "RPBE": -0.39, "range": "0.46 eV, 252% of their mean size (0.22 eV without RPBE)", "signs": "differ"}, "rates": {"about": "By transition-state theory, at kT/h over the highest in free energy of the top and the two sides, with no tunnelling, diffusion or count of equivalent paths. Where two fragments meet, a constant is per site, and is to be multiplied by both coverages. The adsorbate's atoms vibrate harmonically on a rigid slab, with imaginary modes and those under 50 cm⁻¹ raised to that, which understates the entropy of what is loosely bound.", "°C": [200, 300, 400], "forward": {"rev-vdW-DF2_zero_point_change_to_the_top_eV": -0.11, "rev-vdW-DF2_prefactor_over_the_top_at_300_°C_per_s": "2.8e+13", "log10_rate_constant_per_s": {"rev-vdW-DF2": [12.2, 12.5, 12.7], "r²SCAN+rVV10": [10.5, 11.1, 11.5], "optB88-vdW": [11.9, 12.2, 12.5], "RPBE": [13.0, 13.1, 13.1], "range": [2.5, 2.0, 1.6], "range_without_RPBE": [1.7, 1.4, 1.2]}}, "backward": {"rev-vdW-DF2_zero_point_change_to_the_top_eV": -0.04, "rev-vdW-DF2_prefactor_over_the_top_at_300_°C_per_s": "1.4e+13", "log10_rate_constant_per_s": {"rev-vdW-DF2": [9.5, 10.2, 10.7], "r²SCAN+rVV10": [10.3, 10.8, 11.2], "optB88-vdW": [9.5, 10.2, 10.7], "RPBE": [7.8, 8.7, 9.3], "range": [2.5, 2.1, 1.9], "range_without_RPBE": [0.8, 0.6, 0.5]}}, "from_the_gas": {"about": "Of an ideal gas that is trapped at every collision, and then either leaves or takes this step, on 15 sites a nm².", "collisions_per_site_and_s_at_10_Pa": [8200.0, 7400.0, 6800.0], "log10_chance_per_collision": {"rev-vdW-DF2": [0.0, 0.0, 0.0], "r²SCAN+rVV10": [0.0, 0.0, 0.0], "optB88-vdW": [0.0, 0.0, 0.0], "RPBE": [-1.4, -2.2, -2.7], "range": [1.4, 2.2, 2.7], "range_without_RPBE": [0.0, 0.0, 0.0]}}}, "in_rev-vdW-DF2": {"apart": {"BH2N(C(CH3)(NCH3))(CH3)*": "B to 3 Ni; H to 1 Ni (×2); N to 1 Ni (×2)", "BHN(C(CH3)(NCH3))(CH3)*": "B to 3 Ni; H to 1 Ni; N to 1 Ni", "H*": "H to 3 Ni"}, "along_the_path": {"before": {"eV_against_the_top_on_the_structures_mesh": -0.2, "parting_B1–H3_Å": 1.31, "bonded": "B to 3 Ni; H to 1 Ni (×2); N to 1 Ni (×2)"}, "top": {"eV_against_the_top_on_the_structures_mesh": 0.0, "parting_B1–H3_Å": 1.8, "bonded": "B to 3 Ni; H to 1 Ni (×2); N to 1 Ni"}, "after": {"eV_against_the_top_on_the_structures_mesh": -0.33, "parting_B1–H3_Å": 2.63, "bonded": "B to 3 Ni; H to 1 Ni; H to 3 Ni; N to 1 Ni"}}, "at_the_top": {"bonds_to_the_slab_Å": {"B1–Ni(s)": [1.96, 2.01, 2.08], "H2–Ni(s)": [1.59], "H3–Ni(s)": [1.51], "N14–Ni(s)": [1.97]}, "own_bonds_Å": {"B1–H2": 1.35, "B1–N4": 1.47, "N4–C5": 1.47, "N4–C9": 1.38, "C9–C10": 1.51, "C9–N14": 1.31, "N14–C15": 1.47}, "bader_charge_e": -0.16, "bader_charges_e": {"B1": 1.05, "N4": -1.4, "C5": 0.32, "C9": 1.01, "C10": 0.02, "N14": -1.08, "C15": 0.3}, "work_function_eV": {"clean": 5.33, "with_it": 3.38}, "d_band_centre_of_the_bonded_atoms_when_clean_eV": -1.46, "moment_of_the_cell_μB": {"clean": 41.45, "with_it": 40.18}, "largest_move_of_a_slab_atom_Å": 0.27, "wavenumbers_cm-1": "637i 55 71 101 107 150 162 187 201 220 227 289 311 353 392 426 489 530 588 614 653 774 939 999 1014 1040 1067 1092 1094 1129 1200 1309 1350 1372 1376 1400 1413 1422 1432 1445 1449 1456 1527 1698 1776 2869 2923 2932 2953 2971 2999 3011 3025 3072", "structure_Å": "B1 0.00 0.00 1.42; H2 -0.04 -1.33 1.64; H3 -1.76 0.33 1.37; N4 0.51 0.57 2.67; C5 1.34 -0.30 3.53; H6 2.13 0.28 4.01; H7 1.81 -1.05 2.88; H8 0.73 -0.82 4.29; C9 0.28 1.87 3.08; C10 0.31 2.12 4.57; H11 -0.59 2.69 4.87; H12 0.32 1.19 5.14; H13 1.18 2.73 4.86; N14 0.03 2.84 2.24; C15 -0.31 4.14 2.84; H16 -0.37 4.90 2.04; H17 0.47 4.47 3.55; H18 -1.28 4.10 3.35; Ni(s) 0.11 -1.49 0.07; Ni(s) -1.18 0.70 0.03; Ni(s) 1.35 0.69 -0.01; Ni(s) 0.09 2.83 0.27"}}, "notes": ["No barrier was sought between the gas and its adsorbed state."], "run_times": ["a search for a fragment's poses with the learned potential PET-MAD (82 atoms): 1,046 s on 16 vCPUs (Intel Xeon).", "a search for a step's saddles with the learned potential PET-MAD (82 atoms): 491 s on 16 vCPUs (Intel Xeon).", "rev-vdW-DF2 search for a saddle and its ends in our DFT code, with the learned potential PET-MAD choosing the steps, 2 runs (82 atoms): 785 to 1,057 s each on 16 vCPUs (AMD EPYC, Intel Xeon).", "rev-vdW-DF2 relaxation of a slab in our DFT code (64 atoms): 78 s on 16 vCPUs (AMD EPYC).", "rev-vdW-DF2 single point on a slab in our DFT code, with a search for lower electronic states, 3 runs (64 to 82 atoms): 123 to 364 s each on 16 vCPUs (AMD EPYC, Intel Xeon).", "r²SCAN+rVV10 single point on a slab in our DFT code, with a search for lower electronic states, 2 runs (64 to 82 atoms): 659 to 859 s each on 16 vCPUs (AMD EPYC).", "optB88-vdW single point on a slab in our DFT code, with a search for lower electronic states, 2 runs (64 to 82 atoms): 202 to 463 s each on 16 vCPUs (AMD EPYC, Intel Xeon).", "RPBE single point on a slab in our DFT code, with a search for lower electronic states, 2 runs (64 to 82 atoms): 187 to 192 s each on 16 vCPUs (AMD EPYC, Intel Xeon).", "searches for saddles and their ends with a learned potential, and not DFT (82 atoms): 18 s on one shared H100.", "rev-vdW-DF2 force constants of an adsorbate by finite differences in our DFT code, 3 runs (82 atoms): 905 to 1,093 s each on 16 vCPUs (AMD EPYC, Intel Xeon)."]}